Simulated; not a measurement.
{"step": "Al(CH3CH(CH2)CH3)(Me-amd)* → Al(Me-amd)* + CH3CH(CH2)CH3*", "abbreviations": {"CH3CH(CH2)CH3": "isobutyl, C4H9", "Me-amd": "N,N'-dimethylacetamidinate, C4H9N2"}, "face": "NiAl(100)", "about": "Part of a network of reactions for the thermal atomic layer deposition of NiAl on itself. The slab was cut from the crystal at rev-vdW-DF2's lattice (a = 2.881 Å), and is 8.6 Å thick, with its lowest 57% of atoms held and Al outermost. In rev-vdW-DF2 its surface energy is 26% above that of the lowest face that was tried, (110), at chemical potentials midway between those of the film's equilibria with its two neighbouring solids. In rev-vdW-DF2's tests of this slab with Cl, CO and an adatom, a finer k-mesh than the energies' moved an energy of adsorption by up to 0.02 eV (1.4%), a wider cell (where the site was the same) by 0.007 eV (0.4%), and more held layers by 0.03 eV (1.9%), where the percentages are of those energies' mean size.", "method": "Plane-wave PAW DFT in our DFT code. rev-vdW-DF2 made the structures and vibrations, from starts that learned potentials proposed, and r²SCAN+rVV10, optB88-vdW and RPBE are single points on those structures. optB88-vdW is close kin to rev-vdW-DF2, so their agreement shows little, and RPBE has no dispersion, so it binds large fragments too weakly. A star marks what is adsorbed. Each fragment is alone in its cell on a clean face, where a film that grows is crowded and rough. Energies are electronic, with no zero-point energy unless they say so. The slab is Al72Ni54, with its lowest 72 atoms held, in a cell of 1.49 nm² by 30 Å, with a dipole correction. Its k-mesh is 2×2 shifted for structures and 3×3 shifted for energies, which are extrapolated from a Gaussian smearing of 0.2 eV. Each energy had a search for lower electronic states. rev-vdW-DF2's also tested for a magnet, and the other methods have spin only where it found one. Wavenumbers are with the slab held still, so by the reduced mass the stretch of a bond to one of its atoms is too low, by up to about half where that atom is much the lighter. Reactants and products are each at their lowest found, and apart, from runs that aren't among those timed here. Atoms count as bonded within 1.22 times the sum of their covalent radii plus 0.1 Å, and hollows of different stacking aren't told apart.", "search": "The learned potential PET-MAD began 18 scans and 40 guesses with the bonds half made, and refined the lowest, which it also tried at 24 other places. Another learned potential climbed from 32 copies of the lowest tops. DFT tried 4 of the lowest paths, and a lower one may exist. Moves between sites and conformers are taken to be faster than the step. One calculator jumped between all these structures, which is the likely cause of any warning on its trajectory's energy.", "known_errors": ["Against 15 barriers of small molecules on Ru, Rh, Ir and NiAl, derived from measurements (three are those of functionals that match molecular beams, one of them RPBE), the mean absolute error was 0.41 eV (46% of the mean size) in rev-vdW-DF2, 0.50 (55%) in r²SCAN+rVV10, 0.35 (39%) in optB88-vdW and 0.16 (18%) in RPBE. On average rev-vdW-DF2 put the 7 from the gas 0.56 eV (77%) too low, the 5 splittings on the surface 0.29 eV (31%) too low and the 3 recombinations 0.28 eV (22%) too high. In rev-vdW-DF2, 29 differences between them of over 0.2 eV (0.87 on average) were 58% off, and 86% had the right sign. So rev-vdW-DF2 missed our pass mark (0.2 eV and 25%, with differences under 50% off and 85% right in sign). RPBE met it. Trends between faces are barely tested. No measured case had a halogen, a precursor or a large ligand, or was on Mo or a silicide.", "In all 26 whole reactions that were checked against tabulated enthalpies (of metal halides, carbonyls and RuO₄), all four methods put the way from the gaseous precursor to the film too far uphill, by a mean 1.6 to 1.9 eV a molecule (47% to 57% of the mean size). Their spread doesn't show this error, and how it's shared among the steps is unknown.", "A random 162 steps were searched again on PET-MAD alone, about three times as hard and from another seed. In rev-vdW-DF2 its top was over 0.1 eV lower (about 14% of a typical barrier) in 24, and that much higher in 11. Only 10 of the lower ones were converged saddles that lead to the products, and those were at most 0.5 eV lower.", "As a test of the program alone, VASP made r²SCAN+rVV10 single points on the same structures for 1099 steps of smaller fragments without spin. Its barriers differed from our DFT code's by a mean 0.004 eV (0.6% of their mean size), and by at most 0.03."], "outcome": "The top is a saddle that was converged on DFT's forces, with a negative curvature along its mode. DFT relaxations from its two sides gave the structures before and after it. Those could stop at 0.05 eV/Å, so either may be a shelf and no true minimum.", "top_above_the_reactants_eV": {"r²SCAN+rVV10": 1.77, "optB88-vdW": 1.66, "RPBE": 1.67}, "reaction_energy_eV": {"rev-vdW-DF2": -0.04, "r²SCAN+rVV10": 0.0, "optB88-vdW": -0.01, "RPBE": 0.14, "range": "0.18 eV, of values near zero (0.04 eV without RPBE)", "signs": "differ, but only by RPBE's"}, "rates": {"about": "By transition-state theory, at kT/h over the highest in free energy of the top and the two sides, with no tunnelling, diffusion or count of equivalent paths. Where two fragments meet, a constant is per site, and is to be multiplied by both coverages. The adsorbate's atoms vibrate harmonically on a rigid slab, with imaginary modes and those under 50 cm⁻¹ raised to that, which understates the entropy of what is loosely bound.", "°C": [200, 300, 400], "forward": {"rev-vdW-DF2_zero_point_change_to_the_top_eV": -0.05, "rev-vdW-DF2_prefactor_over_the_top_at_300_°C_per_s": "9.7e+12", "log10_rate_constant_per_s": {"rev-vdW-DF2": [-3.8, -0.8, 1.3], "r²SCAN+rVV10": [-5.4, -2.1, 0.2], "optB88-vdW": [-4.2, -1.2, 1.0], "RPBE": [-4.4, -1.3, 0.9], "range": [1.6, 1.3, 1.1], "range_without_RPBE": [1.6, 1.3, 1.1]}}, "backward": {"rev-vdW-DF2_zero_point_change_to_the_top_eV": 0.0, "rev-vdW-DF2_prefactor_over_the_top_at_300_°C_per_s": "8.1e+12", "log10_rate_constant_per_s": {"rev-vdW-DF2": [-4.8, -1.7, 0.5], "r²SCAN+rVV10": [-5.9, -2.6, -0.3], "optB88-vdW": [-4.8, -1.7, 0.5], "RPBE": [-3.4, -0.6, 1.5], "range": [2.5, 2.0, 1.8], "range_without_RPBE": [1.1, 0.9, 0.8]}}}, "in_rev-vdW-DF2": {"apart": {"Al(CH3CH(CH2)CH3)(Me-amd)*": "Al to 3 Al; N to 1 Al; C to 1 Al; N to 2 Al", "Al(Me-amd)*": "Al to 4 Al; N to 1 Al; C to 1 Al; N to 2 Al", "CH3CH(CH2)CH3*": "C to 1 Al"}, "along_the_path": {"before": {"eV_against_the_top_on_the_structures_mesh": -1.38, "parting_Al1–C2_Å": 1.99, "bonded": "Al to 3 Al; N to 1 Al (×2); C to 1 Al"}, "top": {"eV_against_the_top_on_the_structures_mesh": 0.0, "parting_Al1–C2_Å": 2.4, "bonded": "Al to 3 Al; C to 1 Al (×2); N to 1 Al (×2)"}, "after": {"eV_against_the_top_on_the_structures_mesh": -1.1, "parting_Al1–C2_Å": 3.74, "bonded": "Al to 3 Al; C to 1 Al (×2); N to 1 Al (×2)"}}, "at_the_top": {"bonds_to_the_slab_Å": {"Al1–Al(s)": [2.44, 3.0, 3.15], "C2–Al(s)": [2.44], "N19–Al(s)": [2.03], "C20–Al(s)": [2.08], "N25–Al(s)": [2.05]}, "own_bonds_Å": {"Al1–C2": 2.4, "C2–C5": 1.51, "C5–C7": 1.53, "C5–C11": 1.53, "Al1–N19": 1.95, "C15–N19": 1.48, "Al1–C20": 2.54, "N19–C20": 1.55, "C20–C21": 1.52, "Al1–N25": 2.01, "C20–N25": 1.54, "N25–C26": 1.48}, "bader_charge_e": "not given, as its basins were doubtful", "work_function_eV": {"clean": 4.24, "with_it": 3.49}, "largest_move_of_a_slab_atom_Å": 0.28, "wavenumbers_cm-1": "491i 25 38 66 100 113 117 130 155 160 195 210 237 250 254 266 271 298 320 345 352 364 370 372 392 418 457 508 537 545 628 688 733 761 809 899 939 948 962 993 1028 1044 1059 1071 1083 1100 1103 1129 1157 1160 1165 1273 1283 1299 1342 1349 1365 1391 1397 1417 1419 1429 1434 1439 1440 1445 1452 1455 1456 2860 2882 2892 2896 2902 2918 2922 2960 2965 2980 2981 2987 2988 2991 3002 3003 3003 3056", "structure_Å": "Al1 0.00 0.00 2.06; C2 1.90 -1.42 2.40; H3 2.35 -0.48 2.08; H4 1.11 -1.93 1.82; C5 2.51 -2.18 3.56; H6 2.79 -3.20 3.22; C7 3.78 -1.48 4.04; H8 4.23 -2.00 4.89; H9 3.55 -0.44 4.36; H10 4.53 -1.42 3.23; C11 1.51 -2.36 4.71; H12 0.61 -2.90 4.37; H13 1.19 -1.38 5.10; H14 1.95 -2.94 5.54; C15 -1.94 -2.19 2.87; H16 -2.94 -2.62 2.65; H17 -1.21 -2.99 2.75; H18 -1.93 -1.86 3.92; N19 -1.60 -1.10 1.93; C20 -2.53 0.14 1.92; C21 -3.52 0.13 3.08; H22 -3.04 0.08 4.07; H23 -4.13 1.05 3.04; H24 -4.21 -0.72 2.98; N25 -1.53 1.30 1.99; C26 -1.78 2.35 3.01; H27 -1.83 1.95 4.03; H28 -0.95 3.07 2.96; H29 -2.71 2.91 2.80; Al(s) -1.32 2.08 0.10; Al(s) 0.74 0.24 -0.26; Al(s) -1.35 -1.74 0.02; Al(s) 2.65 -1.81 0.11; Al(s) -3.43 0.19 0.04"}}, "notes": ["Whatever has over nine atoms other than H is in a wider cell than the rest. Each energy is taken against its own cell's clean slab."], "run_times": ["a search for a fragment's poses with the learned potential PET-MAD (155 atoms): 1,211 s on 16 vCPUs (AMD EPYC).", "a search for a step's saddles with the learned potential PET-MAD (155 atoms): 2,584 s on 16 vCPUs (Intel Xeon).", "rev-vdW-DF2 search for a saddle and its ends in our DFT code, with the learned potential PET-MAD choosing the steps, 2 runs (155 atoms): 1,368 to 5,958 s each on 16 vCPUs (AMD EPYC, Intel Xeon).", "rev-vdW-DF2 relaxation of a slab in our DFT code (126 atoms): 69 s on 16 vCPUs (Intel Xeon).", "rev-vdW-DF2 single point on a slab in our DFT code, with a search for lower electronic states, 3 runs (126 to 155 atoms): 56 to 2,541 s each on 16 vCPUs (Intel Xeon).", "r²SCAN+rVV10 single point on a slab in our DFT code, with a search for lower electronic states, 2 runs (126 to 155 atoms): 351 to 728 s each on 16 vCPUs (AMD EPYC, Intel Xeon).", "optB88-vdW single point on a slab in our DFT code, with a search for lower electronic states, 2 runs (126 to 155 atoms): 97 to 435 s each on 16 vCPUs (AMD EPYC, Intel Xeon).", "RPBE single point on a slab in our DFT code, with a search for lower electronic states, 2 runs (126 to 155 atoms): 76 to 78 s each on 16 vCPUs (AMD EPYC).", "searches for saddles and their ends with a learned potential, and not DFT (155 atoms): 32 s on one shared H100.", "rev-vdW-DF2 force constants of an adsorbate by finite differences in our DFT code, 5 runs (155 atoms): 1,028 to 2,130 s each on 16 vCPUs (AMD EPYC, Intel Xeon)."]}